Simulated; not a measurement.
{"material": "amorphous Sb₉As₇Se₈₄", "nominal_atomic_percent": {"As": 7.0, "Sb": 9.0, "Se": 84.0}, "how_its_cells_were_made": "A learned potential (a NEP) cooled 6 melts of about 100 atoms (starting temperature 1200 K) at 0.7 K/ps, under 0.3 GPa, and another, PET-MAD, annealed them. VASP, in r²SCAN+rVV10 without spin, then relaxed each glass's atoms and volume at 0 K. The melts were cooled under a load, which was chosen to bring six trial glasses near their measured densities. So fast a quench leaves more disorder than a real glass has, and the composition may really crystallise or unmix.", "cell": "Number 2 of 6. One cell's values scatter about the glass's.", "atoms_in_the_cell": {"As": 7, "Sb": 9, "Se": 84}, "structure": {"method": "A learned potential's quench, last relaxed in r²SCAN+rVV10 by our DFT code.", "cubic_cell_side_angstrom": 14.493, "positions_angstrom": {"As": [[10.37, 10.26, 6.33], [13.23, 14.44, 13.92], [2.88, 8.71, 11.23], [6.17, 0.4, 9.89], [6.64, 4.81, 5.2], [2.6, 10.87, 2.36], [9.93, 3.64, 6.38]], "Sb": [[2.2, 5.07, 2.77], [0.55, 2.6, 0.47], [1.94, 9.08, 5.76], [0.73, 11.21, 0.43], [5.17, 7.62, 7.31], [4.7, 5.33, 10.46], [12.44, 12.85, 7.35], [13.36, 5.75, 1.64], [14.13, 8.59, 9.03]], "Se": [[8.76, 7.16, 8.68], [9.8, 10.65, 14.47], [0.26, 2.06, 10.85], [0.81, 10.46, 7.65], [12.66, 5.47, 9.77], [0.67, 0.66, 4.65], [4.39, 2.05, 10.12], [6.18, 10.64, 3.86], [12.15, 4.5, 6.25], [3.66, 3.43, 4.22], [4.18, 11.26, 7.58], [3.03, 13.14, 3.22], [7.06, 4.65, 11.2], [5.44, 0.83, 1.05], [3.7, 12.02, 9.79], [9.02, 6.34, 0.37], [8.94, 7.68, 10.97], [11.07, 8.62, 11.21], [7.48, 8.85, 7.67], [8.97, 0.17, 4.45], [7.14, 7.22, 13.73], [13.61, 4.5, 13.91], [7.97, 1.14, 11.35], [12.5, 9.05, 2.43], [0.03, 13.55, 1.29], [3.69, 7.36, 1.92], [0.01, 3.13, 2.87], [5.59, 10.38, 12.85], [5.41, 3.12, 1.65], [1.42, 13.55, 6.27], [7.5, 3.55, 2.96], [3.19, 0.16, 1.43], [5.66, 11.96, 11.06], [3.61, 1.88, 12.32], [5.53, 5.16, 7.97], [12.4, 6.73, 11.75], [8.78, 13.01, 8.76], [11.1, 2.56, 1.71], [12.32, 7.88, 0.43], [1.65, 0.57, 12.12], [14.33, 9.8, 11.37], [11.45, 12.05, 5.09], [14.13, 0.44, 9.31], [11.4, 11.86, 1.21], [1.99, 3.55, 5.92], [12.93, 0.91, 5.31], [11.81, 8.34, 5.92], [5.4, 5.79, 14.31], [5.73, 6.94, 4.71], [12.94, 2.46, 7.13], [8.2, 13.56, 12.37], [6.57, 9.38, 1.9], [7.19, 1.63, 4.43], [6.19, 12.83, 2.95], [5.92, 12.55, 6.73], [9.4, 2.67, 14.46], [14.23, 12.13, 10.76], [5.03, 0.26, 6.63], [1.88, 7.93, 0.52], [2.79, 4.04, 0.44], [10.52, 14.49, 8.18], [4.53, 11.87, 14.35], [9.46, 12.18, 10.81], [6.71, 1.44, 7.78], [1.84, 7.24, 9.63], [2.5, 12.04, 13.17], [1.8, 0.29, 8.19], [2.12, 5.65, 6.92], [9.41, 3.85, 8.8], [5.13, 7.9, 10.55], [6.23, 3.76, 13.21], [10.95, 7.78, 3.84], [8.83, 5.68, 5.67], [2.05, 7.05, 12.82], [11.4, 3.49, 9.96], [11.47, 10.64, 8.45], [8.47, 13.26, 2.6], [0.37, 6.98, 5.93], [11.05, 4.75, 2.51], [11.05, 14.08, 0.38], [12.51, 12.84, 12.22], [8.91, 9.4, 1.79], [0.81, 10.63, 4.0], [9.94, 4.67, 13.44]]}}, "density": {"method": "The volume that VASP's r²SCAN+rVV10 gave after the learned potential's quench.", "known_error": "It was about 4% under the measured density in 32 chalcogenide glasses and films.", "g_per_cm3": 4.5}, "thermal_conductivity": {"method": "Calculated by the harmonic theory of Allen and Feldman, in r²SCAN+rVV10 without spin, by our plane-wave PAW DFT code. That relaxed the cell's atoms again at its volume, to 0.003 eV/Å, and found its force constants by perturbation theory, at 300 eV and Γ. They were interpolated to 4×4×4 wavevectors, with the long-ranged forces of the Born charges. A mode's diffusivity sums its couplings to the others by the heat flux, and we gave that sum's delta function a Gaussian's standard deviation of 0.34 meV, which is four spacings of the lower half of the modes. The modes have Bose–Einstein statistics, and the structure is frozen at every temperature. Anharmonicity, the long free paths of sound waves, any electrons' heat and a film's interfaces are left out.", "known_error": "It usually reads low, and it failed its check on changes. For about 35 chalcogenide glasses and films at room temperature, it gave a median of about 0.75 of the measured value, and 0.6 to 1.15 for eight in ten. Most bulk selenides read about 0.7, as did Ge₂Sb₂Te₅, the best-measured film, while one laboratory's films and two Te-rich glasses mostly read high. It followed the changes among bulk Ge–Ga–Se glasses, but among like tellurides it did worse than assuming none. Other temperatures are unchecked, and many such glasses soften or crystallise below 600 K.", "cautions": ["Some of these results are doubtful; see the notes after them."], "at_300_k_w_per_m_k": 0.141, "along_x_y_and_z_at_300_k_w_per_m_k": [0.144, 0.131, 0.147], "by_temperature_w_per_m_k": {"100 K": 0.131, "150 K": 0.137, "200 K": 0.139, "250 K": 0.14, "300 K": 0.141, "400 K": 0.141, "500 K": 0.142, "600 K": 0.142}, "notes_on_the_results": {"cautions": ["In this cell, some interpolated modes away from Γ are imaginary, and are left out."]}}, "run_times": ["r²SCAN+rVV10 relaxation, perturbation theory with a field and Allen–Feldman sums in our DFT code (100 atoms): 1,247 s on 16 vCPUs (AMD EPYC)."]}